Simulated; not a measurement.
{"formula": "KCeO2", "space_group": "R-3m", "property": "orbital make-up of the electronic states", "method": {"name": "r²SCAN+U (U = 1 eV on Ce), with Löwdin's projections of the states", "program": "dft", "known_error": "We haven't tested it with a U on an f shell, and without a U another choice of orbitals often changes a share by 10 to 60% of itself, and typically moves a centre by 0.1 eV, or by 0.3 for an early metal's d and 0.7 for a metal's p."}, "notes": ["The DFT code projects the states on free atoms' orbitals, made orthogonal by Löwdin's method, and our own script averages over energy, so counts and shares are approximate.", "A shell's centre is the mean energy of the middle 80% of its filled states, over all its element's atoms, and its marks are the means around their 10% and 90% points. Its count includes its share of the bonds, so a formally empty shell has one too.", "What a shell has below the lowest energy that is counted, as in the 2s bands of N, O and F, is left out, so its count can be short.", "Energies are from the valence-band top, and states are counted down to −12 eV, or −17 for K 3p. A shell may have gaps between its marks, so its centre is a mean and needn't be a level. Weight in a distant band can pull a mark far out, and the centre too.", "The U lowers the filled states of the shell that it acts on and raises the empty ones, so these figures depend on its size.", "The shares of the highest filled and the lowest empty state are means over any states that are degenerate with them. Those within 0.3 eV can differ, since a flatter band nearby can outweigh that state.", "The rest of the states lies in shells that aren't named, such as most elements' outer s, or in no orbital, as between the atoms. Most metals' empty p shells aren't projected on, so their neighbours' counts and shares take in part of that weight.", "The d shell of Ce is wide enough to take in part of the neighbours' states, so its weight in the filled states can be too high.", "These states are calculated without spin–orbit coupling, which would split Ce 4f.", "The remaining notes are on the crystal's structure and ground state.", "In our tests on UO₂, CeO₂ and CeF₃, the gap in r²SCAN+U was about 1 to 3 eV too narrow (against the measured gaps in Chen and Kaltsoyannis, J. Phys. Chem. C 126, 11426, 2022; Lukens et al., Chemical Science, 2023; and Itoh et al., Journal of Luminescence, 2009).", "r²SCAN+U can choose the wrong magnetic order, or give one to a crystal that really has none."], "caution": "The crystal's structure or ground state is in some doubt; see the notes after the results.", "values": {"filled_shells": {"K 3p": {"electrons_per_atom": 5.9, "centre_eV": -15.28, "lower_mark_eV": -15.5, "upper_mark_eV": -15.2}, "Ce 5d": {"electrons_per_atom": 1.2, "centre_eV": -4.39, "lower_mark_eV": -4.9, "upper_mark_eV": -3.5}, "Ce 4f": {"electrons_per_atom": 1.2, "centre_eV": -0.49, "lower_mark_eV": -3.5, "upper_mark_eV": 0.0}, "O 2p": {"electrons_per_atom": 4.9, "centre_eV": -3.91, "lower_mark_eV": -4.7, "upper_mark_eV": -3.2}}, "shares_within_0.3_eV_of_the_valence_band_top_percent": {"Ce 4f": 98, "Ce 5d": 1, "the rest": 1}, "shares_within_0.3_eV_of_the_conduction_band_bottom_percent": {"Ce 5d": 63, "O 2p": 7, "Ce 4f": 6, "the rest": 24}, "shares_of_the_highest_filled_state_percent": {"Ce 4f": 99}, "shares_of_the_lowest_empty_state_percent": {"Ce 5d": 67, "O 2p": 7, "the rest": 26}}, "structure": {"cell": {"a": 3.66, "c": 18.636}, "sites": [["K", "3a", 0, 0, 0], ["Ce", "3b", 0, 0, 0.5], ["O", "6c", 0, 0, 0.2307]], "relaxed_in": "r²SCAN+U (U = 1 eV on Ce)", "starting_structure": "a calculated one from the Alexandria database"}, "ground_state": {"method": "r²SCAN+U", "program": "dft", "energy_above_hull_meV_per_atom": 0, "magnetic_order": "antiferromagnetic"}, "notes_on_the_results": {"notes": ["The highest energy at which K 3p holds most of the states is −15.14 eV, and the next band begins 9.90 eV above that.", "The remaining notes are on the crystal's structure and ground state.", "The electrons with a U may settle in several states, and this is the lowest that a search found in this cell."]}, "run_times": {"this_property": ["r²SCAN+U single point with density of states (16 atoms, 4×4×4 k-mesh, 9×9×9 k-mesh for the density of states, spin-polarised): 79 s on 16 vCPUs (Intel Xeon)."]}}